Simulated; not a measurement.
{"step": "SiHBr* → SiBr* + H*", "face": "Mo₃Si(110)", "about": "Part of a network of reactions for the thermal atomic layer deposition of Mo3Si on itself. The slab was cut from the crystal at rev-vdW-DF2's lattice (a = 4.891 Å), and is 6.7 Å thick, with its lowest 44% of atoms held and Si outermost. In rev-vdW-DF2 it had the lowest surface energy of 15 endings of 5 low-index faces that aren't polar, each in its smallest cell, at chemical potentials midway between those of the film's equilibria with its two neighbouring solids. In rev-vdW-DF2's tests of this slab with Cl, CO and an adatom, a finer k-mesh than the energies' moved an energy of adsorption by up to 0.008 eV (0.5%), a wider cell (where the site was the same) by 0.005 eV (0.3%), and more held layers by 0.05 eV (3.1%), where the percentages are of those energies' mean size.", "method": "Plane-wave PAW DFT in our DFT code. rev-vdW-DF2 made the structures and vibrations, from starts that learned potentials proposed, and r²SCAN+rVV10, optB88-vdW and RPBE are single points on those structures. optB88-vdW is close kin to rev-vdW-DF2, so their agreement shows little, and RPBE has no dispersion, so it binds large fragments too weakly. A star marks what is adsorbed. Each fragment is alone in its cell on a clean face, where a film that grows is crowded and rough. Energies are electronic, with no zero-point energy unless they say so. The slab is Mo48Si24, with its lowest 32 atoms held, in a cell of 1.35 nm² by 22.5 Å, with a dipole correction. Its k-mesh is 2×2 shifted for structures and 3×3 shifted for energies, which are extrapolated from a Gaussian smearing of 0.2 eV. Each energy had a search for lower electronic states. rev-vdW-DF2's also tested for a magnet, and the other methods have spin only where it found one. Wavenumbers are with the slab held still, so by the reduced mass the stretch of a bond to one of its atoms is too low, by up to about half where that atom is much the lighter. Reactants and products are each at their lowest found, and apart, from runs that aren't among those timed here. Atoms count as bonded within 1.22 times the sum of their covalent radii plus 0.1 Å, and hollows of different stacking aren't told apart.", "search": "The learned potential PET-MAD began 18 scans and 40 guesses with the bonds half made, and refined the lowest, which it also tried at 24 other places. Another learned potential climbed from 32 copies of the lowest tops. DFT tried 3 of the lowest paths, and a lower one may exist. Moves between sites and conformers are taken to be faster than the step. One calculator jumped between all these structures, which is the likely cause of any warning on its trajectory's energy.", "known_errors": ["Against 15 barriers of small molecules on Ru, Rh, Ir and NiAl, derived from measurements (three are those of functionals that match molecular beams, one of them RPBE), the mean absolute error was 0.41 eV (46% of the mean size) in rev-vdW-DF2, 0.50 (55%) in r²SCAN+rVV10, 0.35 (39%) in optB88-vdW and 0.16 (18%) in RPBE. On average rev-vdW-DF2 put the 7 from the gas 0.56 eV (77%) too low, the 5 splittings on the surface 0.29 eV (31%) too low and the 3 recombinations 0.28 eV (22%) too high. In rev-vdW-DF2, 29 differences between them of over 0.2 eV (0.87 on average) were 58% off, and 86% had the right sign. So rev-vdW-DF2 missed our pass mark (0.2 eV and 25%, with differences under 50% off and 85% right in sign). RPBE met it. Trends between faces are barely tested. No measured case had a halogen, a precursor or a large ligand, or was on Mo or a silicide.", "A random 162 steps were searched again on PET-MAD alone, about three times as hard and from another seed. In rev-vdW-DF2 its top was over 0.1 eV lower (about 14% of a typical barrier) in 24, and that much higher in 11. Only 10 of the lower ones were converged saddles that lead to the products, and those were at most 0.5 eV lower.", "As a test of the program alone, VASP made r²SCAN+rVV10 single points on the same structures for 1099 steps of smaller fragments without spin. Its barriers differed from our DFT code's by a mean 0.004 eV (0.6% of their mean size), and by at most 0.03."], "outcome": "The top is a saddle that was converged on DFT's forces, with a negative curvature along its mode. DFT relaxations from its two sides gave the structures before and after it. Those could stop at 0.05 eV/Å, so either may be a shelf and no true minimum.", "top_above_the_reactants_eV": {"rev-vdW-DF2": 0.17, "r²SCAN+rVV10": 0.16, "optB88-vdW": 0.19, "RPBE": 0.18, "range": "0.03 eV, 17% of their mean size (0.03 eV without RPBE)"}, "reaction_energy_eV": {"rev-vdW-DF2": 0.2, "r²SCAN+rVV10": 0.18, "optB88-vdW": 0.25, "RPBE": 0.25, "range": "0.07 eV, 32% of their mean size (0.07 eV without RPBE)", "signs": "agree"}, "rates": {"about": "By transition-state theory, at kT/h over the highest in free energy of the top and the two sides, with no tunnelling, diffusion or count of equivalent paths. Where two fragments meet, a constant is per site, and is to be multiplied by both coverages. The adsorbate's atoms vibrate harmonically on a rigid slab, with imaginary modes and those under 50 cm⁻¹ raised to that, which understates the entropy of what is loosely bound.", "°C": [200, 300, 400], "forward": {"rev-vdW-DF2_zero_point_change_to_the_top_eV": -0.06, "rev-vdW-DF2_prefactor_over_the_top_at_300_°C_per_s": "1.0e+13", "log10_rate_constant_per_s": {"rev-vdW-DF2": [10.9, 11.4, 11.7], "r²SCAN+rVV10": [11.1, 11.5, 11.8], "optB88-vdW": [10.4, 10.9, 11.3], "RPBE": [10.4, 10.9, 11.3], "range": [0.7, 0.6, 0.5], "range_without_RPBE": [0.7, 0.6, 0.5]}}, "backward": "In every method its free energy only falls, so it's at the theory's ceiling of kT/h, about 1e13 per s."}, "in_rev-vdW-DF2": {"apart": {"SiHBr*": "Si to 2 Mo and 2 Si; H to 1 Mo", "H*": "H to 3 Mo", "SiBr*": "Si to 2 Mo and 2 Si"}, "along_the_path": {"before": {"eV_against_the_top_on_the_structures_mesh": -0.17, "parting_Si1–H2_Å": 1.7, "bonded": "Si to 2 Mo and 2 Si; H to 1 Mo"}, "top": {"eV_against_the_top_on_the_structures_mesh": 0.0, "parting_Si1–H2_Å": 2.38, "bonded": "Si to 2 Mo and 2 Si; H to 1 Mo"}, "after": {"eV_against_the_top_on_the_structures_mesh": -0.04, "parting_Si1–H2_Å": 2.76, "bonded": "Si to 2 Mo and 2 Si; H to 1 Mo and 1 Si"}}, "at_the_top": {"bonds_to_the_slab_Å": {"Si1–Mo(s)": [2.46, 2.49], "Si1–Si(s)": [2.5, 2.52], "H2–Mo(s)": [1.77]}, "own_bonds_Å": {"Si1–Br3": 2.23}, "bader_charge_e": -0.38, "bader_charges_e": {"Si1": 0.53, "H2": -0.28, "Br3": -0.63}, "work_function_eV": {"clean": 4.7, "with_it": 4.82}, "d_band_centre_of_the_bonded_atoms_when_clean_eV": -0.28, "largest_move_of_a_slab_atom_Å": 0.17, "wavenumbers_cm-1": "457i 34 43 143 176 229 503 537 1646", "structure_Å": "Si1 0.00 0.00 1.37; H2 -0.91 2.19 1.14; Br3 0.05 0.18 3.58; Mo(s) 0.35 -1.52 -0.54; Mo(s) -0.44 1.63 -0.47; Si(s) -2.05 -0.59 0.01; Si(s) 1.98 0.70 0.01"}}, "notes": ["In rev-vdW-DF2, optB88-vdW, RPBE the top lies below the reactants or the products, so the barrier is only the rise to the higher of those."], "run_times": ["a search for a fragment's poses with the learned potential PET-MAD (75 atoms): 160 s on 16 vCPUs (AMD EPYC).", "a search for a step's saddles with the learned potential PET-MAD (75 atoms): 432 s on 16 vCPUs (AMD EPYC).", "rev-vdW-DF2 search for a saddle and its ends in our DFT code, with the learned potential PET-MAD choosing the steps, 2 runs (75 atoms): 358 to 883 s each on 16 vCPUs (AMD EPYC).", "rev-vdW-DF2 relaxation of a slab in our DFT code (72 atoms): 31 s on 16 vCPUs (AMD EPYC).", "rev-vdW-DF2 single point on a slab in our DFT code, with a search for lower electronic states, 3 runs (72 to 75 atoms): 19 to 387 s each on 16 vCPUs (AMD EPYC).", "r²SCAN+rVV10 single point on a slab in our DFT code, with a search for lower electronic states, 2 runs (72 to 75 atoms): 95 to 165 s each on 16 vCPUs (AMD EPYC).", "optB88-vdW single point on a slab in our DFT code, with a search for lower electronic states, 2 runs (72 to 75 atoms): 30 to 64 s each on 16 vCPUs (AMD EPYC).", "RPBE single point on a slab in our DFT code, with a search for lower electronic states, 2 runs (72 to 75 atoms): 39 to 52 s each on 16 vCPUs (AMD EPYC).", "searches for saddles and their ends with a learned potential, and not DFT (75 atoms): 5 s on one shared H100.", "rev-vdW-DF2 force constants of an adsorbate by finite differences in our DFT code (75 atoms): 297 s on 16 vCPUs (AMD EPYC)."]}